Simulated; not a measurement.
{"formula": "LaFe4Sb12", "space_group": "Im-3", "property": "the elastic constants, and the bulk, shear and Young's moduli", "method": {"name": "small strains, starting from the crystal as relaxed in rev-vdW-DF2", "program": "VASP 6.6.1", "run_in": "rev-vdW-DF2", "as_run": ["VASP strained the relaxed crystal, in rev-vdW-DF2."], "in_general": "The cell is strained slightly along each independent direction, its atoms are relaxed, and the elastic constants are read from the stresses, in the ground state's own method and magnetic order. The moduli are Hill's means for a dense polycrystal at 0 K. They say how a perfect crystal gives at first, and nothing of when it yields or breaks. Our DFT code, VASP or ABINIT gives the forces and stresses, and our own scripts fit the constants to them. Outside our DFT code they also relax the atoms, and they correct VASP's stress for its cutoff."}, "notes": ["VASP strained the relaxed crystal, in rev-vdW-DF2."], "values": {"bulk_modulus_in_GPa": 90, "shear_modulus_in_GPa": 58, "Young's_modulus_in_GPa": 144}, "structure": {"cell": {"a": 9.148}, "sites": [["La", "2a", 0, 0, 0], ["Fe", "8c", 0.25, 0.25, 0.25], ["Sb", "24g", 0, 0.1627, 0.3352]], "relaxed_in": "rev-vdW-DF2", "starting_structure": "a calculated one from the Materials Project"}, "notes_on_the_results": {"notes": ["Elastic constants in GPa (atoms relaxed under strains of about 2%): C₁₁ = 197, C₁₂ = 36.7, C₄₄ = 46.9.", "A polycrystal, by Hill's mean: bulk modulus 90.2 GPa, shear modulus 58.2 GPa, Young's modulus 144 GPa, Poisson's ratio 0.23."]}, "run_times": {"this_calculation": ["The learned potential PET-OMat, finite-difference Hessian to precondition DFT's relaxation, 3 runs (17 atoms): 9 to 10 s each on 4 vCPUs (Intel Xeon), summing to 29 s.", "VASP, rev-vdW-DF2 relaxation in a fixed cell for the elastic constants, 3 runs (17 atoms, 8×8×8 k-mesh, spin-polarised): from 24 min (2 steps) to 4.3 h (3 steps) on 32 vCPUs, summing to 7.8 h.", "Together these used 250 vCPU-hours."]}}